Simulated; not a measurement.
{"formula": "La2CuAl2", "space_group": "C2/m", "property": "electric field gradients and quadrupole couplings", "method": {"name": "r²SCAN", "program": "dft", "known_error": "In our tests on 74 crystals, 83 quadrupole couplings of various elements lay typically 10% from the measured ones, and within 25% four times in five, though small ones can be far off."}, "notes": ["The gradients are for atoms at rest. Vzz is the tensor's principal value of largest size. A coupling is the size of eQVzz/h, for the isotope's tabulated quadrupole moment Q (Stone, IAEA, INDC(NDS)-0833, 2021). A site's number counts its element's sites in the structure's order."], "caution": "Some of these results are doubtful; see the notes after them.", "values": {"sites": {"La1": {"Vzz_1e21_V_per_m2": -16.6, "asymmetry": 0.77, "isotope": "139La", "quadrupole_coupling_size_MHz": 82.7, "highest_NQR_line_MHz": 16.6}, "La2": {"Vzz_1e21_V_per_m2": 14.7, "asymmetry": 0.89, "isotope": "139La", "quadrupole_coupling_size_MHz": 73.4, "highest_NQR_line_MHz": 14.4}, "Cu": {"Vzz_1e21_V_per_m2": 1.21, "asymmetry": 0.95, "Vzz_axis": "at 21° to its shortest bond (to Al)", "isotope": "63Cu", "quadrupole_coupling_size_MHz": 6.45, "highest_NQR_line_MHz": 3.68}, "Al1": {"Vzz_1e21_V_per_m2": 0.52, "asymmetry": 0.57, "isotope": "27Al", "quadrupole_coupling_size_MHz": 1.83, "highest_NQR_line_MHz": 0.519}, "Al2": {"Vzz_1e21_V_per_m2": 0.71, "asymmetry": 0.22, "isotope": "27Al", "quadrupole_coupling_size_MHz": 2.51, "highest_NQR_line_MHz": 0.745}}}, "structure": {"cell": {"a": 10.675, "b": 4.7, "c": 10.303, "beta": 112.85}, "sites": [["La", "4i", 0.0826, 0, 0.3792], ["La", "4i", 0.3294, 0, 0.8159], ["Cu", "4i", 0.3595, 0, 0.137], ["Al", "4i", 0.1033, 0, 0.9539], ["Al", "4i", 0.3848, 0, 0.3876]], "relaxed_in": "r²SCAN", "starting_structure": "a calculated one from the Alexandria database"}, "ground_state": {"method": "r²SCAN", "program": "dft", "energy_above_hull_meV_per_atom": 49, "magnetic_order": "none"}, "notes_on_the_results": {"notes": ["By Löwdin's projections, Cu's d orbitals hold 9.69 electrons, and dxy + dx²−y² − (dxz + dyz)/2 − dz² is +0.01, with z along the axis of Vzz. These counts move charge from anions to cations, so they compare only between sites with like neighbours, and to about 0.03 electron. A positive imbalance makes Vzz more positive, but uneven p orbitals, which aren't counted, often outweigh it.", "At La1, La2, Al1 and Al2, a coarser mesh of k-points may change the gradient by up to a quarter, or by 0.04 × 10²¹ V/m² where it is small.", "Where the asymmetry is near 1, Vzz's sign and axis say little."]}, "run_times": {"this_property": ["r²SCAN single point with electric field gradients, 2 runs (10 atoms): 18 s (864 k-points) and 33 s (1,728 k-points) on 16 vCPUs (AMD EPYC).", "r²SCAN single point (10 atoms, 450 k-points): 19 s on 16 vCPUs (AMD EPYC).", "Together these used 19 vCPU-minutes."]}}